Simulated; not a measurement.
{"formula": "RbTl2HCl4", "space_group": "Fmm2", "property": "band gap", "method": {"name": "HSE06, without phonons or spin–orbit coupling, but for the values that name the coupling", "program": "dft", "known_error": "In our tests on ten halides of Tl or Pb, HSE06 without spin–orbit coupling missed the measured gap by 0.3 eV on average, either way."}, "notes": ["The change that spin–orbit coupling makes to the gap is from HSE06 made self-consistent with it.", "In our tests on five halides of Tl or Pb, HSE06's gap with the coupling was 0.4 to 1.0 eV narrower than the measured one.", "Coordinates of k are in the reciprocal axes of the conventional cell."], "structure": {"cell": {"a": 8.773, "b": 13.003, "c": 8.961}, "sites": [["Rb", "4a", 0, 0, 0], ["Tl", "8b", 0.25, 0.25, 0.2237], ["H", "4a", 0, 0, 0.6607], ["Cl", "8c", 0, 0.2436, 0.9755], ["Cl", "8d", 0.177, 0, 0.6754]], "relaxed_in": "r²SCAN+rVV10", "starting_structure": "a calculated one from the Alexandria database"}, "values": {"band_gap_eV": 3.52, "gap_type": "direct", "valence_top_at": "zone-boundary point k = (1, 0, 0)", "conduction_bottom_at": "zone-boundary point k = (1, 0, 0)", "least_direct_gap_eV": 3.52, "band_gap_with_spin_orbit_eV": 3.25, "least_direct_gap_with_spin_orbit_eV": 3.25}, "ground_state": {"method": "r²SCAN+rVV10", "program": "dft", "energy_above_hull_meV_per_atom": 92, "band_gap_eV": 3.0, "band_gap_with_spin_orbit_eV": 2.73, "magnetic_order": "none"}, "notes_on_the_results": {"notes": ["The valence bands are as high at the zone-boundary point k = (0, 0, 1), to within 0.01 eV."]}, "run_times": {"this_property": ["HSE06 single point with band energies, 2 runs (8 atoms): 7 s (16 k-points, bands at 1 k-point) and 11 s (45 k-points, bands at 2 k-points) on 16 vCPUs (Intel Xeon).", "HSE06+SOC single point with band energies (8 atoms, 16 k-points, bands at 1 k-point): 64 s on 16 vCPUs (Intel Xeon).", "Together these used 22 vCPU-minutes."]}}